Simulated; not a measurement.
{"formula": "CaScIrO6", "space_group": "P-31c", "property": "Mössbauer parameters", "of": {"nucleus": "193Ir"}, "method": {"name": "r²SCAN", "program": "dft", "known_error": "These runs use the DFT code's usual PAW data, as the ground state did."}, "notes": ["The hyperfine field rests on the calculated magnetic order, leaves out its orbital and dipolar parts, which can be as large, and isn't given as a value. It has hardly been tested at this nucleus, and may be several times off.", "Spin–orbit coupling is left out, which can move the gradients at and beside Ir. In our tests it moved some heavy elements' by next to nothing, and Bi's in Bi₂Se₃ by over half.", "The gradients are those of the magnetic state, whose order, uneven filling of the orbitals or slight distortion can give a site a gradient or an asymmetry that the structure's symmetry forbids.", "The gradient at Ir depends on how its open d shell is filled, which spin–orbit coupling, left out here, can change. In our tests on four salts of Fe with nearly degenerate d orbitals, the splittings were mostly 1.6 to 3 times too large.", "The remaining notes are on the crystal's structure and ground state.", "Without a U, r²SCAN can turn an insulating oxide or halide with moments into a metal.", "The magnetic orders were compared without spin–orbit coupling, which is strong on Ir, and can change which is lowest.", "r²SCAN can give a metal moments that are too large, or that the real one lacks, and can choose the wrong order."], "caution": "The crystal's structure or ground state is in some doubt; see the notes after the results.", "values": {"sites": {"Ir": {"isomer_shift_mm_per_s": 1.58, "quadrupole_splitting_mm_per_s": 1.36, "Vzz_1e21_V_per_m2": 8.83, "asymmetry": 0, "Vzz_axis": "along c", "contact_hyperfine_field_T": null}}}, "structure": {"cell": {"a": 5.27, "c": 9.759}, "sites": [["Ca", "2b", 0, 0, 0], ["Sc", "2c", "1/3", "2/3", 0.25], ["Ir", "2d", "2/3", "1/3", 0.25], ["O", "12i", 0.0279, 0.3771, 0.6409]], "relaxed_in": "r²SCAN", "starting_structure": "a calculated one from the Alexandria database"}, "ground_state": {"method": "r²SCAN", "program": "dft", "energy_above_hull_meV_per_atom": 92, "magnetic_order": "ferromagnetic"}, "notes_on_the_results": {"notes": ["The parameters are for atoms at rest. Velocities are for the γ ray of 73 keV. The splitting has the sign of eQVzz, for the ground level's tabulated quadrupole moment Q of +751 mb (Stone, IAEA, INDC(NDS)-0833, 2021).", "At Ir the calculation gives a contact hyperfine field of −66.1 T, counted as positive along the crystal's net spin moment.", "By Löwdin's projections in the DFT code, Ir's d orbitals hold 6.43 electrons, and dxy + dx²−y² − (dxz + dyz)/2 − dz² is +0.04, with z along the axis of Vzz. These counts move charge from anions to cations, so they compare only between sites with like neighbours, and to about 0.03 electron. A positive imbalance makes Vzz more positive, but uneven p orbitals, which aren't counted, often outweigh it.", "The isomer shift is against Ir metal, from the density at the nucleus by a straight line that is fitted to the measured shifts of 7 sites. So few sites make the known error itself unsure, and five of them are complex ions, which we calculated in salts of our own choice.", "The remaining notes are on the crystal's structure and ground state.", "The Ir ions lie on a symmetry axis and, by a rough count from the net moment, may have their d level partly filled. Uniform strains that split it led to no clearly lower state, but no run started from a Jahn–Teller distortion that alternates from ion to ion. So r²SCAN could have missed a gap that needs such a distortion, or an order of the orbitals or charges."]}, "run_times": {"this_property": ["r²SCAN single point with electric field gradients (18 atoms, 1,008 k-points, spin-polarised): 31 s on 16 vCPUs (Intel Xeon).", "r²SCAN single point with electric field gradients on a coarser k-mesh as a check (18 atoms, 500 k-points, spin-polarised): 2.6 min on 4 vCPUs (Intel Xeon).", "r²SCAN single point (18 atoms, 600 k-points, spin-polarised): 37 s on 16 vCPUs (AMD EPYC).", "Together these used 29 vCPU-minutes."]}}